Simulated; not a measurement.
{"formula": "CoPtS4", "space_group": "P2/m", "property": "electric field gradients and quadrupole couplings", "method": {"name": "r²SCAN+rVV10", "program": "dft", "known_error": "In our tests on 74 crystals, 83 quadrupole couplings of various elements lay typically 10% from the measured ones, and within 25% four times in five, though small ones can be far off."}, "notes": ["The gradients are for atoms at rest. Vzz is the tensor's principal value of largest size. A coupling is the size of eQVzz/h, for the isotope's tabulated quadrupole moment Q (Stone, IAEA, INDC(NDS)-0833, 2021). A site's number counts its element's sites in the structure's order.", "Spin–orbit coupling is left out, which can move the gradients at and beside Pt. In our tests it moved some heavy elements' by next to nothing, and Bi's in Bi₂Se₃ by over half."], "caution": "Some of these results are doubtful; see the notes after them.", "structure": {"cell": {"a": 4.75, "b": 3.446, "c": 5.982, "beta": 90.49}, "sites": [["Co", "1a", 0, 0, 0], ["Pt", "1f", 0, 0.5, 0.5], ["S", "2m", 0.2534, 0, 0.319], ["S", "2n", 0.2416, 0.5, 0.8504]], "relaxed_in": "r²SCAN+rVV10", "starting_structure": "a calculated one from the Alexandria database"}, "values": {"sites": {"Co": {"Vzz_1e21_V_per_m2": 2.78, "asymmetry": 0.51, "Vzz_axis": "at 48° to its shortest bond (to S)", "isotope": "59Co", "quadrupole_coupling_size_MHz": 28.3, "highest_NQR_line_MHz": 5.9}, "Pt": {"Vzz_1e21_V_per_m2": null}, "S1": {"Vzz_1e21_V_per_m2": -5.02, "asymmetry": 0.35, "isotope": "33S", "quadrupole_coupling_size_MHz": 8.42, "highest_NQR_line_MHz": 4.3}, "S2": {"Vzz_1e21_V_per_m2": 4.96, "asymmetry": 0.7, "isotope": "33S", "quadrupole_coupling_size_MHz": 8.32, "highest_NQR_line_MHz": 4.49}}}, "ground_state": {"method": "r²SCAN+rVV10", "program": "dft", "energy_above_hull_meV_per_atom": 69, "magnetic_order": "none"}, "notes_on_the_results": {"notes": ["In 10²¹ V/m², Vzz comes out as +8.24 (asymmetry 0.29) at Pt. That isn't given as a value, since it's what is left of large parts that cancel, on which our codes have disagreed.", "By Löwdin's projections, Co's d orbitals hold 7.75 electrons, and dxy + dx²−y² − (dxz + dyz)/2 − dz² is +0.02, with z along the axis of Vzz. These counts move charge from anions to cations, so they compare only between sites with like neighbours, and to about 0.03 electron. A positive imbalance makes Vzz more positive, but uneven p orbitals, which aren't counted, often outweigh it.", "At S1 and S2, a coarser mesh of k-points may change the gradient by up to a quarter, or by 0.04 × 10²¹ V/m² where it is small."]}, "run_times": {"this_property": ["r²SCAN+rVV10 single point with electric field gradients, 2 runs (6 atoms): 14 s (1,782 k-points) and 24 s (4,032 k-points) on 16 vCPUs (AMD EPYC).", "r²SCAN+rVV10 single point (6 atoms, 880 k-points): 10 s on 16 vCPUs (AMD EPYC).", "Together these used 13 vCPU-minutes."]}}